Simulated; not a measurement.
{"formula": "YSbS3", "space_group": "P2_1/m", "property": "band gap", "method": {"name": "HSE06, without phonons or spin–orbit coupling, but for the values that name the coupling", "program": "dft", "known_error": "In our tests on 150 semiconductors to which it gave 1 to 4 eV, HSE06 missed the measured gap by 0.3 eV on average, and was up to about 1 eV too narrow in ionic ones."}, "notes": ["The change that spin–orbit coupling makes to the gap is from HSE06 made self-consistent with it.", "Coordinates of k are in the reciprocal axes of the conventional cell."], "caution": "The crystal's structure or ground state is in some doubt; see the notes after the results.", "values": {"band_gap_eV": 1.38, "gap_type": "indirect", "valence_top_at": "zone-boundary point k = (0.5, 0, 0)", "conduction_bottom_at": "zone-boundary point k = (0, 0, 0.5)", "least_direct_gap_eV": 1.53, "least_direct_gap_at": "zone-boundary point k = (0, 0, 0.5)", "band_gap_with_spin_orbit_eV": 1.36, "least_direct_gap_with_spin_orbit_eV": 1.48}, "structure": {"cell": {"a": 7.529, "b": 3.992, "c": 7.664, "beta": 94.54}, "sites": [["Y", "2e", 0.0853, 0.25, 0.241], ["Sb", "2e", 0.4096, 0.25, 0.8234], ["S", "2e", 0.1298, 0.25, 0.6258], ["S", "2e", 0.462, 0.25, 0.3345], ["S", "2e", 0.8115, 0.25, 0.9727]], "relaxed_in": "r²SCAN+rVV10", "starting_structure": "a calculated one from the Alexandria database"}, "ground_state": {"method": "r²SCAN+rVV10", "program": "dft", "energy_above_hull_meV_per_atom": 32, "band_gap_eV": 0.99, "band_gap_with_spin_orbit_eV": 0.97, "magnetic_order": "none"}, "notes_on_the_results": {"notes": ["The remaining notes are on the crystal's structure and ground state.", "The crystal's relaxation moved far from the starting structure.", "The crystal's strongest bonds, judged by their lengths, formed layers before its relaxation, and now form a three-dimensional network."]}, "run_times": {"this_property": ["HSE06 single point with band energies, 2 runs (10 atoms, bands at 2 k-points): 11 s (18 k-points) and 27 s (72 k-points) on 16 vCPUs (AMD EPYC).", "HSE06+SOC single point with band energies (10 atoms, 18 k-points, bands at 2 k-points): 57 s on 16 vCPUs (AMD EPYC).", "Together these used 25 vCPU-minutes."]}}